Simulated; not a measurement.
{"formula": "La3Cu4Sn2Ge2", "space_group": "Immm", "property": "relaxed structure and formation energy", "method": {"name": "r²SCAN", "program": "dft", "known_error": "On alloys and other crystals with few anions or none in our tests, it missed measured formation enthalpies by 0.05 eV per atom and volumes by 1.5% on average. Its competing phases and elements may have used any of our builds. Put on one zero, their energies agreed within 0.13 meV per atom in nine of ten, but about one magnetic run in fifty ended in another state."}, "notes": ["A learned potential took the relaxation's first steps, and DFT finished it. No distortion of lower symmetry was looked for, except any that an order of spins or orbitals brings, so the crystal may be unstable against one.", "The values with spin–orbit coupling rest on a further run, with no atom moved. All the others leave it out.", "The hull is built from a list of measured and predicted phases of these elements, in the same method. Most of those were relaxed by a learned potential and then loosely by DFT, which in a few left the potential's cell as it was.", "In our tests the cohesive energies of 22 transition metals missed by 0.4 eV per atom on average, and a compound carries its elements' errors in proportion.", "The states at the Fermi level are averaged over about 0.1 eV.", "A label such as La1 counts that element's sites, in the structure's order.", "The formation energy is relative to double hcp La, fcc Cu, grey Sn and diamond Ge.", "Our list of phases has no other structure of this formula, so none was compared.", "r²SCAN puts grey tin, the reference for Sn, about 0.1 eV per atom too far below white tin, the metal (against the real difference in Mehl et al., arXiv:2010.07168). So a metal's formation energy can be about 0.1 eV too high for each Sn atom, as our fit to measured intermetallics also finds, with a wide scatter. That changes its energy above the hull only where elemental Sn is a competing phase."], "values": {"formation_energy_eV_per_atom": -0.643, "energy_above_hull_meV_per_atom": 0, "cohesive_energy_eV_per_atom": 4.43, "band_gap_eV": 0.0, "states_at_fermi_level_per_eV_per_atom": 0.25, "unenhanced_sommerfeld_coefficient_mJ_per_K2_per_mol_of_atoms": 0.59, "density_g_per_cm3": 7.51, "volume_Å3_per_atom": 21.18, "magnetic_order": "none", "formation_energy_with_spin_orbit_eV_per_atom": -0.644, "band_gap_with_spin_orbit_eV": 0.0, "states_at_fermi_level_with_spin_orbit_per_eV_per_atom": 0.25, "dimensions_of_bonding": 3, "is_polar": false, "nearest_neighbours_Å": {"Cu–Cu": 2.49, "Cu–Ge": 2.51, "Cu–Sn": 2.75, "La–Ge": 3.13, "La–Cu": 3.17}, "neighbours": {"La1": "4 Ge at 3.13 Å, 2 Sn at 3.25 Å, 8 Cu at 3.49 Å and 4 La at 3.94 Å", "La2": "6 Cu (4 at 3.17 and 2 at 3.43 Å), 4 Sn (2 at 3.22 and 2 at 3.66 Å), 4 Ge at 3.26 Å and 3 La (1 at 3.91 and 2 at 3.94 Å)", "Cu": "1 Cu at 2.49 Å, 1 Ge at 2.51 Å, 3 Sn (2 at 2.75 and 1 at 2.89 Å) and 5 La (2 at 3.17, 1 at 3.43 and 2 at 3.49 Å)", "Sn": "6 Cu (4 at 2.75 and 2 at 2.89 Å) and 5 La (2 at 3.22, 1 at 3.25 and 2 at 3.66 Å)", "Ge": "2 Cu at 2.51 Å, 1 Ge at 2.53 Å and 6 La (2 at 3.13 and 4 at 3.26 Å)"}, "lowest_mixture_of_other_formulas": [{"formula": "LaCuSn", "space_group": "P6_3/mmc", "share_of_atoms": 0.545, "formation_energy_eV_per_atom": -0.668, "structure_is_from": "the Materials Project"}, {"formula": "LaCu2Ge2", "space_group": "I4/mmm", "share_of_atoms": 0.455, "formation_energy_eV_per_atom": -0.601, "structure_is_from": "the Materials Project"}], "energy_above_that_mixture_meV_per_atom": -6}, "structure": {"cell": {"a": 4.551, "b": 6.839, "c": 14.97}, "sites": [["La", "2a", 0, 0, 0], ["La", "4j", 0.5, 0, 0.3694], ["Cu", "8l", 0, 0.3182, 0.344], ["Sn", "4i", 0, 0, 0.2172], ["Ge", "4h", 0, 0.185, 0.5]], "relaxed_in": "r²SCAN", "before_relaxation": {"source": "a calculated one from the Open Quantum Materials Database", "space_group": "Immm", "cell": {"a": 4.563, "b": 6.845, "c": 15.015}, "sites": [["La", "2a", 0, 0, 0], ["La", "4j", 0.5, 0, 0.371], ["Cu", "8l", 0, 0.3152, 0.3418], ["Sn", "4i", 0, 0, 0.2177], ["Ge", "4h", 0, 0.1868, 0.5]]}}, "notes_on_the_results": {"notes": ["The relaxed crystal is itself among the listed phases, one from OQMD.", "No lower state came from starting with parallel spins."]}, "run_times": {"relaxation_and_ground_state": ["The learned potential PET-MAD, first guess at the structure, which DFT may not use (11 atoms): 12 s on 4 vCPUs (AMD EPYC).", "r²SCAN single point, 4 runs (11 atoms): from 10 s (135 k-points, light settings) to 18 s (135 k-points, spin-polarised, light settings) on 4 vCPUs (AMD EPYC), summing to 62 s.", "r²SCAN single point (11 atoms, 432 k-points): 9 s on 16 vCPUs (AMD EPYC).", "r²SCAN relaxation (11 atoms, 200 k-points, 5 steps): 13 s on 16 vCPUs (AMD EPYC).", "r²SCAN single point with band energies (11 atoms, 192 k-points, bands at 175 k-points): 17 s on 16 vCPUs (AMD EPYC).", "r²SCAN single point with density of states (11 atoms, 135 k-points, 1,080-point k-mesh for the density of states): 13 s on 16 vCPUs (AMD EPYC).", "r²SCAN+SOC single point with density of states (11 atoms, 135 k-points, 1,080-point k-mesh for the density of states): 52 s on 16 vCPUs (AMD EPYC).", "Together these used 33 vCPU-minutes."]}}